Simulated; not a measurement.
{"formula": "BaPd5P3", "space_group": "Cmcm", "property": "Bader charges", "method": {"name": "r²SCAN, with Bader's analysis of the density", "program": "our DFT code", "known_error": "In our tests on over 100 crystals, our DFT code's and VASP's mean charges of an element differed by 0.01 e in the median, and by about 0.3 e at most, in perchlorates, where our DFT code's match a calculation with all the electrons."}, "notes": ["Sites are numbered by element in the order of the structure's list, and are given only where an element's atoms differ by 0.05 e or more.", "A Bader charge is not an oxidation state: in a salt it's usually smaller, and in an alloy it also counts how the atoms share the space.", "Our own script averages the atoms' charges, and gives any maximum of the density on a bond between two like atoms of a non-metal or metalloid to those atoms.", "Electrons between the atoms, as in an electride, count as an atom's unless the density has a maximum there."], "structure": {"cell": {"a": 3.879, "b": 12.718, "c": 12.762}, "sites": [["Ba", "4c", 0, 0.1497, 0.25], ["Pd", "4a", 0, 0, 0], ["Pd", "8f", 0, 0.209, 0.5725], ["Pd", "8f", 0, 0.437, 0.1456], ["P", "4c", 0, 0.8734, 0.25], ["P", "8f", 0, 0.3863, 0.5365]], "relaxed_in": "r²SCAN", "starting_structure": "a calculated one from the Alexandria database"}, "values": {"mean_charges_e": {"Ba": 1.34, "Pd": -0.1, "P": -0.28}, "charges_of_unlike_sites_e": {"Pd1": -0.07, "Pd2": -0.1, "Pd3": -0.12, "P1": -0.31, "P2": -0.26}, "mean_basin_volumes_Å3": {"Ba": 24.7, "Pd": 16.7, "P": 16.4}}, "ground_state": {"method": "r²SCAN", "program": "our DFT code", "energy_above_hull_meV_per_atom": 3, "magnetic_order": "none"}, "run_times": {"this_property": ["Our DFT code, r²SCAN single point with Bader charges (18 atoms, 324 k-points): 27 s on 16 vCPUs (AMD EPYC)."]}}